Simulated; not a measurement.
{"formula": "RbPd2H", "space_group": "Fd-3m", "property": "effective masses", "method": {"name": "r²SCAN without spin–orbit coupling or phonons, as the bare bands' conductivity masses, averaged over each edge's carriers at 300 K", "program": "The DFT code and BoltzTraP2 26.3.1"}, "notes": ["The distance to the next band is the least at one k-point, among the states within 0.1 eV of the edge.", "Spin–orbit coupling splits a degenerate valence top, and in our tests on nine cubic crystals made the holes' density-of-states mass 1.8 times lighter.", "Coordinates of k are in the reciprocal axes of the conventional cell."], "caution": "Some of these results are doubtful; see the notes after them.", "structure": {"origin_choice": 2, "cell": {"a": 8.299}, "sites": [["Rb", "8a", 0.125, 0.125, 0.125], ["Pd", "16d", 0.5, 0.5, 0.5], ["H", "8b", 0.375, 0.375, 0.375]], "relaxed_in": "r²SCAN", "starting_structure": "a calculated one from the Alexandria database"}, "values": {"electron_mass_mₑ": 0.47, "electron_density_of_states_mass_mₑ": 2.6, "effective_density_of_conduction_states_at_300_K_per_cm3": 1e+20, "conduction_bottom_at": "near k = (0.62, 0.62, 0)", "distance_to_the_next_conduction_band_eV": 1.59, "hole_mass_mₑ": 0.93, "hole_density_of_states_mass_mₑ": 7.3, "effective_density_of_valence_states_at_300_K_per_cm3": 4.9e+20, "valence_top_at": "Γ", "distance_to_the_next_valence_band_eV": 0.0}, "ground_state": {"method": "r²SCAN", "program": "dft", "energy_above_hull_meV_per_atom": 0, "magnetic_order": "none"}, "notes_on_the_results": {"notes": ["Three bands meet at the valence top, to within 5 meV.", "The gap of these bands, 0.59 eV, is well under HSE06's with spin–orbit coupling, 1.17, so their edges may be other states than the real ones, or have other shapes.", "The remaining notes are on the crystal's structure and ground state.", "At its size, the gap in r²SCAN is typically 20 to 40% too narrow, by our tests, and can be under half the real one."], "on_the_method": {"known_error": "These bands' gap is far from HSE06's, which our tests don't cover, and a light band's mass can then be off by a factor of two or more."}}, "run_times": {"this_property": ["r²SCAN single point with band energies, 3 runs (8 atoms, 6×6×6 k-mesh): from 7 s (bands at 2 k-points) to 20 s (bands at 116 k-points) on 4 vCPUs (Intel Xeon), summing to 36 s.", "r²SCAN single point with band energies, 4 runs (8 atoms, 6×6×6 k-mesh): from 8 s (bands at 239 k-points) to 23 s (bands at 320 k-points) on 16 vCPUs (Intel Xeon), summing to 57 s.", "BoltzTraP2, band interpolation and Boltzmann transport (8 atoms, 4 bands, 560 irreducible k-points): 12 s on 4 vCPUs (AMD EPYC).", "Together these used 18 vCPU-minutes."]}}